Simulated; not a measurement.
{"formula": "Cs3CeY3Se8", "space_group": "R-3m", "property": "electric field gradients and quadrupole couplings", "method": {"name": "r²SCAN+rVV10", "program": "dft", "known_error": "In our tests on 74 crystals, 83 quadrupole couplings of various elements lay typically 10% from the measured ones, and within 25% four times in five, though small ones can be far off."}, "notes": ["The gradients are for atoms at rest. Vzz is the tensor's principal value of largest size. A coupling is the size of eQVzz/h, for the isotope's tabulated quadrupole moment Q (Stone, IAEA, INDC(NDS)-0833, 2021). A site's number counts its element's sites in the structure's order.", "Spin–orbit coupling is left out, which can move the gradients at and beside Ce. In our tests it moved some heavy elements' by next to nothing, and Bi's in Bi₂Se₃ by over half.", "The remaining notes are on the crystal's structure and ground state.", "r²SCAN leaves the 4f electron of trivalent Ce at the Fermi level, which can make an insulator a metal. A partly filled 4f shell has several states in r²SCAN, and a calculation can end in one that is up to 0.1 eV per atom above the lowest."], "caution": "The crystal's structure or ground state is in some doubt; see the notes after the results.", "values": {"sites": {"Cs": {"Vzz_1e21_V_per_m2": -12.8, "asymmetry": 0.51, "Vzz_axis": "along c", "isotope": "133Cs", "quadrupole_coupling_size_MHz": 1.06, "highest_NQR_line_MHz": 0.222}, "Ce": {"Vzz_1e21_V_per_m2": 5.36, "asymmetry": 0.0}, "Y": {"Vzz_1e21_V_per_m2": 1.5, "asymmetry": 0.15}, "Se1": {"Vzz_1e21_V_per_m2": 0.153, "asymmetry": 0.0}, "Se2": {"Vzz_1e21_V_per_m2": 0.39, "asymmetry": 0.38}}}, "structure": {"cell": {"a": 8.359, "c": 25.284}, "sites": [["Cs", "9d", 0.5, 0, 0.5], ["Ce", "3a", 0, 0, 0], ["Y", "9e", 0.5, 0, 0], ["Se", "6c", 0, 0, 0.2716], ["Se", "18h", 0.1663, 0.8337, 0.0616]], "relaxed_in": "r²SCAN+rVV10", "starting_structure": "a calculated one from the Alexandria database"}, "ground_state": {"method": "r²SCAN+rVV10", "program": "dft", "energy_above_hull_meV_per_atom": 16, "magnetic_order": "none"}, "notes_on_the_results": {"notes": ["The remaining notes are on the crystal's structure and ground state.", "At its size, the gap in r²SCAN+rVV10 is typically 20 to 40% too narrow, by our tests, and can be under half the real one.", "Its Ce comes out tetravalent, with no moment, which is doubtful in a compound without N, O, F or Cl: in our tests Ce was trivalent in all 30 such compounds that had a gap and a measured structure, though most of their formulas ask for that. So the real crystal, if it exists, may have moments on Ce, and then a narrower gap or none, whatever the method's usual error."]}, "run_times": {"this_property": ["r²SCAN+rVV10 single point with electric field gradients (15 atoms, 108 k-points): 16 s on 16 vCPUs (Intel Xeon)."]}}